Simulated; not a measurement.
{"formula": "Sc5Se6", "space_group": "C2/m", "property": "vacancy", "of": {"defect": "Se vacancy", "site": ["Se", "4i", 0.2521, 0, 0.7463], "charge": 0}, "method": {"name": "r²SCAN supercell, relaxed in a fixed cell", "program": "dft", "known_error": "In 25 pure metals the vacancy's energy was 0.3 eV from the measured one on average and up to 1.1 eV off; no alloy or metallic compound was checked, and of magnetic compounds only two oxides, whose O vacancies were 0.3 and 0.9 eV too high."}, "notes": ["It is in a supercell of 55 atoms that repeats every 10.9 Å.", "In the compound the chemical potential of Se is at most its element's, and wherever it is lower, the vacancy costs less by as much.", "An element's sites are numbered in the order in which the structure lists them."], "values": {"formation_energy_with_its_atom_put_in_its_element_eV": 4.41, "the_same_with_no_atom_moved_eV": 4.47, "element_as": "trigonal Se (space group P3_121)", "change_of_net_moment_muB": 0.0}, "structure": {"cell": {"a": 6.651, "b": 11.497, "c": 6.654, "beta": 109.53}, "sites": [["Sc", "2a", 0, 0, 0], ["Sc", "4g", 0, 0.3354, 0], ["Sc", "4h", 0, 0.1648, 0.5], ["Se", "4i", 0.2521, 0, 0.7463], ["Se", "8j", 0.2486, 0.3341, 0.7491]], "relaxed_in": "r²SCAN", "starting_structure": "a calculated one from the Alexandria database"}, "ground_state": {"method": "r²SCAN", "program": "dft", "energy_above_hull_meV_per_atom": 0, "magnetic_order": "none"}, "notes_on_the_results": {"notes": ["Of the sites that DFT relaxed, the cheapest is Se1.", "Relaxing moves the nearest atoms: 5 Sc by between 0.07 Å inwards and 0.04 Å outwards.", "A learned potential (PET-OMat) gave DFT its first guesses, and found no other low minimum by pushing the atoms around this vacancy. Also relaxed: Se2, 0.02 eV higher (its largest move is Sc's 0.04 Å)."]}, "run_times": {"this_property": ["The learned potential PET-OMat, relaxations of a supercell with a vacancy (54 atoms, 2 defect positions): 29 s on 16 vCPUs (AMD EPYC).", "r²SCAN relaxation in a fixed cell, 3 runs (18 k-points, 4 steps): from 52 s to 97 s (both of those: 54 atoms) on 16 vCPUs (Intel Xeon), summing to 3.5 min.", "r²SCAN single point, 9 runs: from 31 s (11 atoms, 675 k-points) to 5.9 min (54 atoms, 135 k-points) on 16 vCPUs, summing to 22 min.", "r²SCAN single point (11 atoms, 90 k-points): 14 s on 4 vCPUs (Intel Xeon Platinum 8488C).", "Together these used 6.9 vCPU-hours.", "Its runs, timed or not, include those on the perfect crystal, but not any shared ones behind its element's energy."]}}